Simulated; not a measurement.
{"formula": "C26H30Cu2N4O10", "space_group": "P-1", "property": "Bader charges", "method": {"name": "r²SCAN+rVV10, with Bader's analysis of the density", "program": "our DFT code", "known_error": "In our tests on over 100 crystals, our DFT code's and VASP's mean charges of an element differed by 0.01 e in the median, and by about 0.3 e at most, in perchlorates, where our DFT code's match a calculation with all the electrons."}, "notes": ["Sites are numbered by element in the order of the structure's list, and are given only where an element's atoms differ by 0.05 e or more.", "A Bader charge is not an oxidation state: in a salt it's usually smaller, and in an alloy it also counts how the atoms share the space.", "Our own script averages the atoms' charges, and gives any maximum of the density on a bond between two like atoms of a non-metal or metalloid to those atoms.", "The remaining notes are on the crystal's structure and ground state.", "r²SCAN binds monovalent Cu in oxides too weakly against divalent Cu and the metal, by about 0.1 eV for each Cu atom in our test against measurement. So it makes Cu₂O unstable against CuO and Cu, though the real one is stable.", "Without a U, the gap in r²SCAN+rVV10 of a compound with moments on an open d shell can be several times too narrow.", "r²SCAN+rVV10 can choose the wrong magnetic order, or give one to a crystal that really has none."], "structure": {"cell": {"a": 8.358, "b": 8.44, "c": 10.898, "alpha": 69.17, "beta": 67.89, "gamma": 75.51}, "sites": [["N", "2i", 0.183, 0.3296, 0.0326], ["N", "2i", 0.2343, 0.9023, 0.1905], ["H", "2i", 0.0232, 0.6484, 0.0375], ["H", "2i", 0.0407, 0.9626, 0.1019], ["H", "2i", 0.0813, 0.6351, 0.8663], ["H", "2i", 0.1133, 0.5483, 0.3384], ["H", "2i", 0.1912, 0.4617, 0.5473], ["H", "2i", 0.2014, 0.2813, 0.1268], ["H", "2i", 0.2319, 0.8691, 0.8924], ["H", "2i", 0.3115, 0.4457, 0.2486], ["H", "2i", 0.358, 0.5631, 0.4079], ["H", "2i", 0.361, 0.1777, 0.5476], ["H", "2i", 0.3686, 0.615, 0.696], ["H", "2i", 0.4419, 0.7962, 0.691], ["H", "2i", 0.4434, 0.8319, 0.264], ["H", "2i", 0.4677, 0.3141, 0.5685], ["H", "2i", 0.4607, 0.2568, 0.1229], ["Cu", "2i", 0.0727, 0.973, 0.3814], ["C", "2i", 0.0082, 0.4026, 0.0287], ["C", "2i", 0.1318, 0.2783, 0.4025], ["C", "2i", 0.1767, 0.9108, 0.0888], ["C", "2i", 0.2152, 0.4388, 0.3508], ["C", "2i", 0.2586, 0.8461, 0.5856], ["C", "2i", 0.2827, 0.857, 0.9738], ["C", "2i", 0.2953, 0.4472, 0.453], ["C", "2i", 0.3083, 0.3053, 0.917], ["C", "2i", 0.3995, 0.8362, 0.1812], ["C", "2i", 0.4143, 0.7377, 0.6275], ["C", "2i", 0.4259, 0.2928, 0.4931], ["C", "2i", 0.4543, 0.7866, 0.9657], ["C", "2i", 0.4857, 0.2263, 0.9275], ["O", "2i", 0.0382, 0.2365, 0.5272], ["O", "2i", 0.1346, 0.9052, 0.6756], ["O", "2i", 0.1629, 0.1943, 0.3176], ["O", "2i", 0.2598, 0.8662, 0.4649], ["O", "2i", 0.2814, 0.3466, 0.8052]], "relaxed_in": "r²SCAN+rVV10", "starting_structure": "a measured one from the Crystallography Open Database"}, "values": {"mean_charges_e": {"N": -1.32, "H": 0.08, "Cu": 1.19, "C": 0.49, "O": -1.22}, "charges_of_unlike_sites_e": {"H1": 0.04, "H2": 0.08, "H3": 0.06, "H4": 0.07, "H5": 0.03, "H6": 0.49, "H7": 0.09, "H8": 0.0, "H9": 0.02, "H10": 0.0, "H11": 0.08, "H12": 0.01, "H13": 0.14, "H14": 0.04, "H15": 0.08, "C1": 0.38, "C2": 1.67, "C3": 0.54, "C4": 0.0, "C5": 1.68, "C6": -0.02, "C7": 0.04, "C8": 1.54, "C9": 0.56, "C10": -0.02, "C11": 0.03, "C12": -0.04, "C13": -0.03}, "mean_basin_volumes_Å3": {"N": 13.7, "H": 6.1, "Cu": 9.3, "C": 8.5, "O": 15.5}}, "ground_state": {"method": "r²SCAN+rVV10", "program": "our DFT code", "energy_above_hull_meV_per_atom": 170, "magnetic_order": "antiferromagnetic"}, "notes_on_the_results": {"notes": ["The basins leave out 4% of the cell, where the density is under 0.001 electrons per bohr³."]}, "run_times": {"this_property": ["Our DFT code, r²SCAN+rVV10 single point with Bader charges (72 atoms, 72 k-points, spin-polarised): 4.1 min on 16 vCPUs (AMD EPYC)."]}}